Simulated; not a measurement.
{"formula": "SrPt", "space_group": "P6_3/mmc", "property": "optical response and colour of a metal", "method": {"name": "r²SCAN", "program": "our DFT code", "known_error": "In our tests on 21 metals, its reflectance near 633 nm missed the measured one by 4 percentage points in the median, but by 19 to 28 in copper, TiN and AuAl₂, and in an earlier test by 38 in VN."}, "notes": ["The spectrum is that of independent particles, without local fields or spin–orbit coupling. The free electrons' damping isn't calculated, but taken as 0.1 eV. The transitions between bands are smeared by 0.1 eV, and their lifetimes, which would smooth peaks and dips, are left out.", "A reflectance is a flat surface's at normal incidence, and the colour is that of its mirror reflection in daylight. They and ε are means over polarisations. The film is free-standing and has that mean ε, and the sunlight is AM1.5G. The sphere is far smaller than the wavelength, and a value for a range is a mean over photon energy. The dip is the lowest clear local minimum from 390 to 750 nm, and its place is only rough.", "The lowest plasmon is taken as the first energy at which ε₁ rises through zero with an ε₂ under 2, or under 5 if that zero is sharp. The strongest peak of energy loss can lie far higher."], "caution": "The crystal's structure or ground state is in some doubt; see the notes after the results.", "structure": {"cell": {"a": 4.847, "c": 5.414}, "sites": [["Sr", "2c", "1/3", "2/3", 0.25], ["Pt", "2a", 0, 0, 0]], "relaxed_in": "r²SCAN", "starting_structure": "a calculated one from the Open Quantum Materials Database"}, "values": {"unscreened_plasma_energy_of_free_electrons_eV": 3.44, "least_unscreened_plasma_energy_over_polarisations_eV": 2.36, "polarisation_of_plasmon_and_onset": "along c", "lowest_plasmon_eV": 7.99, "interband_onset_eV": null, "reflectance_percent": {"450 nm": 35, "550 nm": 26, "633 nm": 34, "650 nm": 38}, "permittivity_at_633_nm": {"ε1": 0.67, "ε2": 4.8}, "dip_in_reflectance": {"wavelength_nm": 550, "reflectance_percent": 26}, "interband_ε2": {"0.5 eV": 37, "0.75 eV": 9.7, "1 eV": 6.6, "1.25 eV": 5.6, "1.5 eV": 6.1, "2 eV": 4.5, "3 eV": 7.4, "5 eV": 9.6}, "colour_CIELAB": {"L*": 60, "a*": 8, "b*": -9, "C*": 12}, "sunlight_absorbed_by_an_opaque_piece_percent": 56, "daylight_through_a_10_nm_film_percent": 60, "width_of_hyperbolic_range_eV": 0.0, "absorption_of_a_small_sphere_in_water_um2_per_um3": {"400 to 700 nm": 18, "700 to 1350 nm": 7.6}, "mean_interband_ε2_from_800_to_2500_nm": 9.5}, "ground_state": {"method": "r²SCAN", "program": "our DFT code", "energy_above_hull_meV_per_atom": 0, "magnetic_order": "none"}, "notes_on_the_results": {"notes": ["The free electrons' plasma energy is 3.44 eV (2.4 across c and 4.9 along c). The plasmon is given for light polarised along c, where the crystal conducts best. That polarisation's ε₁ first rises through zero at 2.25 eV, but with an ε₂ of 7.8 that is too damped to count as a plasmon. The lowest zero that is sharp, or has little loss, is the plasmon at 7.99 eV. By axis, the lowest plasmons are: 6.54 eV (a zero at 0.91 eV is too damped) across c and 7.99 eV (a zero at 2.25 eV is too damped) along c.", "Up to 8 eV, the mean ε₂ of the transitions between bands has local peaks of 7.3 at 1.7 eV, 7.8 at 3.3 eV, 11 at 4.8 eV and 3.1 at 6.9 eV. For light polarised along c, the ε₂ of the transitions between bands is already over 1 at 0.3 eV, the lowest energy that is looked at, so no onset is given. A clear window, in which it stays under 1 just above the plasmon, is looked for only where the plasmon lies under 5 eV.", "At 633 nm, by axis, ε is 3.0 + 4.8i across c and −4.0 + 4.8i along c. Depending on the polarisation, it reflects 23% across c and 55% along c, a contrast of 32 points.", "Between 0.5 and 5 eV, a small sphere of it in water absorbs with its most prominent peak at 1.94 eV, where its cross-section for each volume is 25 μm² per μm³ and ε is −4.4 + 4.7i for the polarisation that absorbs most. By 5 eV that cross-section has risen further, to 73. The sphere's plasmon needs ε₁ near −3.5 and a small ε₂.", "From 2.36 eV to 4.89 eV, ε₁ is negative for one polarisation and positive for another, and that is the widest of several such stretches. But to count as hyperbolic it has to be larger in size than ε₂ in both, and no such range is 0.05 eV wide. Within that stretch it comes nearest at 4.48 eV, where ε is 7.0 + 11i across c and −3.3 + 5.1i along c.", "The remaining notes are on the crystal's structure and ground state.", "Only estimates put some other structures of this formula higher, so one may still be lower. They rest partly on a stored DFT result in VASP's r²SCAN+D3, shifted by a fit to the scale of our DFT code's r²SCAN, and partly on a structure that a learned potential relaxed, and DFT didn't."]}, "run_times": {"this_property": ["Our DFT code, r²SCAN single point with independent-particle optics (4 atoms, 648 k-points, 80 bands, k·p interpolation between the k-points): 43 s on 4 vCPUs (AMD EPYC)."]}}